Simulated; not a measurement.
{"formula": "SeI3", "space_group": "C2/m", "property": "electric field gradients and quadrupole couplings", "method": {"name": "r²SCAN+rVV10", "program": "dft", "known_error": "In our tests on 74 crystals, 83 quadrupole couplings of various elements lay typically 10% from the measured ones, and within 25% four times in five, though small ones can be far off."}, "notes": ["The gradients are for atoms at rest. Vzz is the tensor's principal value of largest size. A coupling is the size of eQVzz/h, for the isotope's tabulated quadrupole moment Q (Stone, IAEA, INDC(NDS)-0833, 2021). A site's number counts its element's sites in the structure's order.", "Spin–orbit coupling is left out, which can move the gradients at and beside I. In our tests it moved some heavy elements' by next to nothing, and Bi's in Bi₂Se₃ by over half.", "The remaining notes are on the crystal's structure and ground state.", "The gap of a halide in r²SCAN+rVV10 is typically 25 to 35% too narrow, by our tests."], "caution": "Some of these results are doubtful; see the notes after them.", "structure": {"cell": {"a": 15.546, "b": 9.288, "c": 4.525, "beta": 98.89}, "sites": [["Se", "4i", 0.0757, 0, 0.1029], ["I", "4i", 0.3093, 0, 0.4537], ["I", "8j", 0.1228, 0.2368, 0.8212]], "relaxed_in": "r²SCAN+rVV10", "starting_structure": "a calculated one from the Open Quantum Materials Database"}, "values": {"sites": {"Se": {"Vzz_1e21_V_per_m2": -26.9, "asymmetry": 0.98}, "I1": {"Vzz_1e21_V_per_m2": -51.6, "asymmetry": 0.68, "Vzz_axis": "at 88° to its shortest bond (to I)", "isotope": "127I", "quadrupole_coupling_size_MHz": 858, "highest_NQR_line_MHz": 239}, "I2": {"Vzz_1e21_V_per_m2": 136, "asymmetry": 0.03, "Vzz_axis": "along its bonds to I and Se", "isotope": "127I", "quadrupole_coupling_size_MHz": 2261, "highest_NQR_line_MHz": 678}}}, "ground_state": {"method": "r²SCAN+rVV10", "program": "dft", "energy_above_hull_meV_per_atom": 0, "magnetic_order": "none"}, "notes_on_the_results": {"notes": ["By Löwdin's projections, I1's p orbital along the axis of Vzz holds 1.95 electrons, and the two across it 1.59 each on average; I2's p orbital along the axis of Vzz holds 1.07 electrons, and the two across it 1.94 each on average. These counts move charge from anions to cations, so they compare only between sites with like neighbours, and to about 0.03 electron. In our tests such counts followed large changes of a gradient, but not always those of about 10%.", "Where the asymmetry is near 1, Vzz's sign and axis say little.", "The remaining notes are on the crystal's structure and ground state.", "The crystal's relaxation began in space group Cm with 8 atoms in the primitive cell, and ended within 0.03 Å of the higher symmetry of space group C2/m."]}, "run_times": {"this_property": ["r²SCAN+rVV10 single point with electric field gradients (8 atoms, 112 k-points): 85 s on 4 vCPUs (Intel Xeon).", "r²SCAN+rVV10 single point (8 atoms, 112 k-points): 64 s on 4 vCPUs (Intel Xeon).", "Together these used 9.9 vCPU-minutes."]}}